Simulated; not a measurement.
{"formula": "Ca2Mn2O2SeS", "space_group": "Cm", "property": "refractive index and optical absorption", "method": {"name": "r²SCAN by independent particles, moved to HSE06's gap, without excitons, local fields, phonons or spin–orbit coupling", "program": "dft", "known_error": "We have no test on magnets, and in our tests on 54 other crystals with direct gaps over 1.2 eV, it missed the refractive index measured below the gap by 3% on average."}, "notes": ["In a magnet one shift for all transitions is crude, and those within an ion's own shell, which colour many such crystals, are missing.", "The onsets share the error of HSE06's gap. In our tests on 44 magnetic insulators of 3d metals, HSE06 missed the measured gap, mostly an edge of absorption, by 0.7 eV on average, and was usually too wide.", "The remaining notes are on the crystal's structure and ground state.", "r²SCAN can choose the wrong magnetic order, or give one to a crystal that really has none."], "caution": "The crystal's structure or ground state is in some doubt; see the notes after the results.", "values": {"refractive_index_at_long_wavelengths": 2.17, "electronic_permittivity": 4.72, "refractive_index_at_589_nm": 2.28, "refractive_index_at_589_nm_by_polarisation": {"at 35° from c": 2.21, "at 35° from a": 2.25, "along b": 2.36}, "birefringence_at_long_wavelengths": 0.116, "birefringence_at_589_nm": 0.154, "abbe_number": 15, "onset_of_direct_absorption_at_1_per_μm_eV": 3.49, "onset_above_band_gap_eV": 0.13, "onset_of_direct_absorption_at_10_per_μm_eV": 3.8, "direct_absorption_at_589_nm_per_μm": 0, "efficiency_of_an_ideal_solar_cell_0.5_μm_thick_by_direct_absorption_percent": 1.3}, "structure": {"cell": {"a": 13.447, "b": 3.821, "c": 5.857, "beta": 89.86}, "sites": [["Ca", "2a", 0, 0, 0], ["Ca", "2a", 0.3273, 0, 0.4977], ["Mn", "2a", 0.6029, 0, 0.596], ["Mn", "2a", 0.711, 0, 0.115], ["O", "2a", 0.5892, 0, 0.9367], ["O", "2a", 0.7339, 0, 0.4481], ["Se", "2a", 0.3263, 0, 0.9927], ["S", "2a", -0.0029, 0, 0.4937]], "relaxed_in": "r²SCAN", "starting_structure": "a calculated one from the Open Quantum Materials Database"}, "ground_state": {"method": "r²SCAN", "program": "dft", "energy_above_hull_meV_per_atom": 0, "magnetic_order": "antiferromagnetic"}, "notes_on_the_results": {"notes": ["Every transition is moved up by 0.77 eV, which makes the least direct gap 3.37 eV, as in HSE06. That is also its band gap.", "The transition across r²SCAN's least direct gap is weak: its Kane energy 2|p|²/m is 0.08 eV, as a mean over polarisations. The first transition at that point whose mean Kane energy is 1 eV or more lies 2.02 eV higher.", "Some polarisation reaches 1 per μm at 3.46 eV, and at 3.66 eV all of them do, a spread of 0.20 eV. The first polarisation lies at 25° from b and the last at 24° from c, 81° apart.", "Up to 10 eV, the mean ε₂, smoothed by 0.1 eV, has peaks of 4.5 at 4.8 eV, 6.3 at 6.3 eV and 5.5 at 8.1 eV.", "The remaining notes are on the crystal's structure and ground state.", "Without a U, the gap in r²SCAN of a compound with moments on an open d shell can be several times too narrow."]}, "run_times": {"this_property": ["HSE06 single point with band energies (16 atoms, 24 k-points, bands at 5 k-points, spin-polarised): 56 s on 16 vCPUs (AMD EPYC).", "r²SCAN single point with independent-particle optics (16 atoms, 144 k-points, 72-point k-mesh for the optics, 184 bands, k·p interpolation between the k-points, spin-polarised): 2.9 min on 16 vCPUs (AMD EPYC).", "r²SCAN single point with independent-particle optics (16 atoms, 144 k-points, 1 k-point for the optics, 69 empty bands, spin-polarised): 2.6 min on 16 vCPUs (Intel Xeon).", "Together these used 1.7 vCPU-hours."]}}